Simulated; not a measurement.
{"formula": "C16H10AgClN2O4", "space_group": "Pc", "property": "surface energy and band edges", "of": {"face": "(0 1 0)", "termination": "O, with 2 H (out of C2H2N2) at 0.36 Å, 2 C (out of C2H) at 1.12 Å, ClO (out of C2H2ClO) at 1.45 Å, C2H2O2 at 2.06 Å, C2H2 (out of C2H2ClO) at 3.10 Å, H (out of C2H) at 3.49 Å, H at 3.61 Å, AgC2 at 3.90 Å, 2 C at 4.10 Å, C2N2 (out of C2H2N2) at 4.24 Å and CH2 at 4.78 Å beneath it as cut"}, "method": {"name": "r²SCAN+rVV10 on a slab, with HSE06 for the band edges that are marked so", "program": "dft", "known_error": "In our tests on ten faces, ionisation energies were on average 0.4 eV off in HSE06 and 0.8 in r²SCAN, and up to 1.1 and 1.7 too low (MgO), and seven faces' affinities 0.3 and 0.4 eV off on average, and up to 0.9 and 1.2; the surface energy is untested."}, "notes": ["The band edges are the crystal's own, and leave out the face's states in the gap.", "Layers, chains or molecules can stay where the learned potential left them, with forces under the limit, so the outer atoms' moves are unsure.", "The cut isn't flat, but goes round some atoms.", "The cut breaks only long contacts, 1.6 Ag–O (2.74 Å) per nm², for the two new faces together.", "The slab is bare and stoichiometric. A learned potential (PET-OMat) chose its cut and starting positions, from which r²SCAN+rVV10 relaxed it, with its middle held. A reconstruction may have been missed.", "The remaining notes are on the crystal's structure and ground state.", "r²SCAN+rVV10 puts Cu's and Ag's filled d levels too high, so such a compound's gap is typically 0.6 to 1.1 eV too narrow, and can close."], "caution": "Some of these results are doubtful; see the notes after them.", "values": {"surface_energy_J_per_m2": 0.26, "ionisation_energy_eV": 7.2, "electron_affinity_eV": 5.12, "ionisation_energy_hse06_eV": 7.68, "electron_affinity_hse06_eV": 4.79, "gap_at_face_eV": 1.73, "filled_surface_states_above_valence_top_eV": 0.35, "tensile_surface_stress_averaged_over_directions_N_per_m": 0.1, "outer_atoms_move_out_from_slab_middle_A": {"O": 0.18}}, "structure": {"cell": {"a": 10.566, "b": 5.348, "c": 13.404, "beta": 114.4}, "sites": [["Ag", "2a", -0.0028, 0.2005, -0.004], ["C", "2a", 0.083, 0.1431, 0.2394], ["C", "2a", 0.0957, 0.0141, 0.3331], ["C", "2a", 0.4632, 0.0365, 0.885], ["C", "2a", 0.4906, 0.1494, 0.4627], ["C", "2a", 0.5528, 0.4587, 0.1302], ["C", "2a", 0.5645, 0.2139, 0.8942], ["C", "2a", 0.5822, 0.2785, 0.2103], ["C", "2a", 0.6215, 0.1685, 0.5514], ["C", "2a", 0.6503, 0.3564, 0.6367], ["C", "2a", 0.6942, 0.1968, 0.9796], ["C", "2a", 0.7122, 0.2739, 0.2991], ["C", "2a", 0.7261, -0.0033, 0.557], ["C", "2a", 0.7795, 0.3557, 0.7293], ["C", "2a", 0.8098, 0.454, 0.3081], ["C", "2a", 0.8611, 0.0099, 0.648], ["C", "2a", 0.8813, 0.1663, 0.7383], ["O", "2a", 0.0567, 0.3464, 0.5822], ["O", "2a", 0.2142, 0.4564, 0.5055], ["O", "2a", 0.238, 0.0663, 0.5968], ["O", "2a", 0.2907, 0.4434, 0.6989], ["N", "2a", 0.9665, 0.1327, 0.1484], ["N", "2a", 0.9961, 0.139, 0.8325], ["H", "2a", 0.1669, 0.258, 0.2382], ["H", "2a", 0.1866, 0.034, 0.4095], ["H", "2a", 0.3624, 0.0485, 0.8167], ["H", "2a", 0.4091, 0.2802, 0.4554], ["H", "2a", 0.4526, 0.4534, 0.0614], ["H", "2a", 0.5044, 0.139, 0.2028], ["H", "2a", 0.5403, 0.3646, 0.8353], ["H", "2a", 0.737, 0.1279, 0.3603], ["H", "2a", 0.771, 0.3405, 0.9894], ["H", "2a", 0.9123, 0.443, 0.3749], ["Cl", "2a", 0.2015, 0.3289, 0.5966]], "relaxed_in": "r²SCAN+rVV10", "starting_structure": "a measured one from the Crystallography Open Database", "slab": {"atoms": 204, "thickness_A": 16.0, "surface_cell": {"a": 10.57, "b": 13.2, "gamma": 67.6}}}, "ground_state": {"method": "r²SCAN+rVV10", "program": "dft", "energy_above_hull_meV_per_atom": 489, "magnetic_order": "none"}, "notes_on_the_results": {"notes": ["Relaxing moves O atoms by up to 2.4 Å, so the values are of a face that has rearranged, and may no longer end as it was cut.", "The remaining notes are on the crystal's structure and ground state.", "The crystal's relaxation moved far from the starting structure.", "Its volume ends 6% smaller than in the measured structure from which it began. The calculation leaves out thermal and zero-point expansion."]}, "run_times": {"this_property": ["The learned potential PET-OMat, first guess at the structure, which DFT may not use (68 atoms): 32 s on 4 vCPUs (AMD EPYC).", "The learned potential PET-OMat, screening and relaxations of candidate slabs, 9 runs: from 11 s (at most 128 atoms) to 17 min (at most 200 atoms, 6 faces) on 16 vCPUs (AMD EPYC), summing to 47 min.", "r²SCAN+rVV10 single point, 23 runs: from 19 s (68 atoms, 16 k-points) to 17 min (204 atoms, 55 k-points, cell with vacuum) on 16 vCPUs (Intel Xeon), summing to 90 min.", "r²SCAN+rVV10 relaxation in a fixed cell, 4 runs (cell with vacuum): from 97 s (136 atoms, 3 k-points, 14 steps) to 8.8 min (204 atoms, 3 k-points, 20 steps) on 16 vCPUs (Intel Xeon), summing to 23 min.", "r²SCAN+rVV10 single point with band energies, 4 runs: from 9 s (68 atoms, 12 k-points, bands at 1 k-point) to 11 min (204 atoms, 4 k-points, bands at 14 k-points, cell with vacuum) on 16 vCPUs, summing to 16 min.", "HSE06 single point with band energies (68 atoms, 18 k-points, bands at 1 k-point): 2.0 min on 32 vCPUs (Intel Xeon).", "HSE06 single point, 2 runs (136 atoms, cell with vacuum): 3.0 min (2 k-points) and 4.1 min (3 k-points) on 16 vCPUs (Intel Xeon).", "Together these used 50 vCPU-hours.", "These runs were for 6 cuts of its faces together."]}}